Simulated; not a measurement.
{"formula": "MgIn", "space_group": "Cm", "property": "electric field gradients and quadrupole couplings", "method": {"name": "r²SCAN", "program": "dft", "known_error": "In our tests on 74 crystals, 83 quadrupole couplings of various elements lay typically 10% from the measured ones, and within 25% four times in five, though small ones can be far off."}, "notes": ["The gradients are for atoms at rest. Vzz is the tensor's principal value of largest size. A coupling is the size of eQVzz/h, for the isotope's tabulated quadrupole moment Q (Stone, IAEA, INDC(NDS)-0833, 2021). A site's number counts its element's sites in the structure's order.", "Spin–orbit coupling is left out, which can move the gradients at and beside In. In our tests it moved some heavy elements' by next to nothing, and Bi's in Bi₂Se₃ by over half."], "caution": "Some of these results are doubtful; see the notes after them.", "structure": {"cell": {"a": 11.238, "b": 3.361, "c": 7.839, "beta": 108.39}, "sites": [["Mg", "2a", 0, 0, 0], ["Mg", "2a", 0.0576, 0, 0.6065], ["Mg", "2a", 0.367, 0, 0.2668], ["In", "2a", 0.3422, 0, 0.6595], ["In", "2a", 0.6477, 0, 0.3317], ["In", "2a", 0.7186, 0, 0.936]], "relaxed_in": "r²SCAN", "starting_structure": "a calculated one from the Alexandria database"}, "values": {"sites": {"Mg1": {"Vzz_1e21_V_per_m2": -0.21, "asymmetry": 0.06, "isotope": "25Mg", "quadrupole_coupling_size_MHz": 1.02, "highest_NQR_line_MHz": 0.306}, "Mg2": {"Vzz_1e21_V_per_m2": -0.2, "asymmetry": 0.46, "isotope": "25Mg", "quadrupole_coupling_size_MHz": 0.984, "highest_NQR_line_MHz": 0.284}, "Mg3": {"Vzz_1e21_V_per_m2": -0.24, "asymmetry": 0.56, "isotope": "25Mg", "quadrupole_coupling_size_MHz": 1.13, "highest_NQR_line_MHz": 0.322}, "In1": {"Vzz_1e21_V_per_m2": -4.51, "asymmetry": 0.67, "Vzz_axis": "towards a neighbouring Mg", "isotope": "115In", "quadrupole_coupling_size_MHz": 84.2, "highest_NQR_line_MHz": 13.5}, "In2": {"Vzz_1e21_V_per_m2": 5.34, "asymmetry": 0.77, "Vzz_axis": "along b (towards a neighbouring In)", "isotope": "115In", "quadrupole_coupling_size_MHz": 99.8, "highest_NQR_line_MHz": 15.8}, "In3": {"Vzz_1e21_V_per_m2": -9.49, "asymmetry": 0.16, "Vzz_axis": "at 32° to its shortest bond (to Mg)", "isotope": "115In", "quadrupole_coupling_size_MHz": 177, "highest_NQR_line_MHz": 29.5}}}, "ground_state": {"method": "r²SCAN", "program": "dft", "energy_above_hull_meV_per_atom": 49, "magnetic_order": "none"}, "notes_on_the_results": {"notes": ["By Löwdin's projections, In1's p orbital along the axis of Vzz holds 0.94 electrons, and the two across it 0.77 each on average; In2's p orbital along the axis of Vzz holds 0.77 electrons, and the two across it 0.99 each on average; In3's p orbital along the axis of Vzz holds 1.14 electrons, and the two across it 0.77 each on average. These counts move charge from anions to cations, so they compare only between sites with like neighbours, and to about 0.03 electron. In our tests such counts followed large changes of a gradient, but not always those of about 10%.", "At Mg1, Mg2 and Mg3, a coarser mesh of k-points may change the gradient by up to a quarter, or by 0.04 × 10²¹ V/m² where it is small.", "The remaining notes are on the crystal's structure and ground state.", "The crystal lies 49 meV per atom above another structure of this formula, a measured one (COD 1538230) in space group P4/mmm."]}, "run_times": {"this_property": ["r²SCAN single point with electric field gradients, 2 runs (6 atoms): 25 s (1,440 k-points) and 41 s (3,240 k-points) on 16 vCPUs (Intel Xeon).", "r²SCAN single point (6 atoms, 675 k-points): 62 s on 4 vCPUs (Intel Xeon).", "Together these used 22 vCPU-minutes."]}}